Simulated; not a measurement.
{"formula": "PdAu4", "space_group": "C2/m", "property": "Mössbauer parameters", "of": {"nucleus": "197Au"}, "method": {"name": "r²SCAN", "program": "dft", "known_error": "Those of linear gold(I) were 11 to 38% too small, and those of square-planar gold(III) up to 1.9 mm/s off, most of all where the measured one is near zero."}, "notes": ["Spin–orbit coupling is left out, which can move the gradients at and beside Au. In our tests it moved some heavy elements' by next to nothing, and Bi's in Bi₂Se₃ by over half."], "caution": "Some of these results are doubtful; see the notes after them.", "values": {"sites": {"Au1": {"isomer_shift_mm_per_s": null, "quadrupole_splitting_mm_per_s": -0.34, "Vzz_1e21_V_per_m2": -3.2, "asymmetry": 0.28, "Vzz_axis": "along its bonds to Au and Pd"}, "Au2": {"isomer_shift_mm_per_s": null, "quadrupole_splitting_mm_per_s": -0.42, "Vzz_1e21_V_per_m2": -3.84, "asymmetry": 0.35, "Vzz_axis": "towards a neighbouring Au"}}}, "structure": {"cell": {"a": 7.544, "b": 4.873, "c": 4.965, "beta": 110.32}, "sites": [["Pd", "2a", 0, 0, 0], ["Au", "4i", 0.1996, 0, 0.6008], ["Au", "4i", 0.3985, 0, 0.197]], "relaxed_in": "r²SCAN", "starting_structure": "a calculated one from the Alexandria database"}, "ground_state": {"method": "r²SCAN", "program": "dft", "energy_above_hull_meV_per_atom": 18, "magnetic_order": "none"}, "notes_on_the_results": {"notes": ["The parameters are for atoms at rest. Velocities are for the γ ray of 77.3 keV. The splitting has the sign of eQVzz, for the ground level's tabulated quadrupole moment Q of +547 mb (Stone, IAEA, INDC(NDS)-0833, 2021). A site's number counts its element's sites in the structure's order.", "At Au1 the isomer shift comes out as −0.23 mm/s.", "At Au1, a coarser mesh of k-points changes the quadrupole splitting by 0.02 mm/s.", "At Au2 the isomer shift comes out as −0.07 mm/s.", "At Au2, a coarser mesh of k-points changes the quadrupole splitting by 0.02 mm/s.", "By Löwdin's projections in the DFT code, Au1's d orbitals hold 9.76 electrons, and dxy + dx²−y² − (dxz + dyz)/2 − dz² is +0.01, with z along the axis of Vzz; Au2's d orbitals hold 9.76 electrons, and dxy + dx²−y² − (dxz + dyz)/2 − dz² is +0.01, with z along the axis of Vzz. These counts move charge from anions to cations, so they compare only between sites with like neighbours, and to about 0.03 electron. A positive imbalance makes Vzz more positive, but uneven p orbitals, which aren't counted, often outweigh it.", "The isomer shift is against a source in Pt, from the density at the nucleus by a straight line that is fitted to the measured shifts of 12 sites. It misses those by nearly a fifth of their range, so the shift isn't given as a value.", "The remaining notes are on the crystal's structure and ground state.", "Another structure of this formula, one built by analogy in space group P4_2/m, lies 14 meV per atom below the crystal."]}, "run_times": {"this_property": ["r²SCAN single point with electric field gradients (5 atoms, 4,608 k-points): 26 s on 16 vCPUs (Intel Xeon).", "r²SCAN single point with electric field gradients on a coarser k-mesh as a check (5 atoms, 2,156 k-points): 40 s on 4 vCPUs (Intel Xeon).", "r²SCAN single point (5 atoms, 1,089 k-points): 37 s on 4 vCPUs (AMD EPYC).", "Together these used 12 vCPU-minutes."]}}